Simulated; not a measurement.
{"formula": "BaAl2O4", "space_group": "P6_322", "property": "point defect", "of": {"defect": "Al vacancy"}, "method": {"name": "r²SCAN supercell at one k-point, searched from several starting structures in PBEsol, corrected for its size, and set against HSE06's band edges", "program": "VASP 6.6.1, with our DFT code for the band edges and the permittivity, and pydefect 0.10.1 for the correction"}, "notes": ["Charges from +3 to −3 were calculated, in a supercell of 56 atoms whose images lie 10.3 Å apart. There, at one mean-value k-point, away from Γ, VASP relaxed 56 defect structures with PBEsol, and then, with r²SCAN, the best at each charge that the defect held. A relaxation stops, often at its first step in the second functional, once it is predicted to gain under 4 meV more in the first or 8 meV in the second, and that gain is counted. One that runs out of steps may have up to 50 meV left. The size correction (after Kumagai and Oba) uses a static permittivity of 11.9 to 13.0 by axis.", "Each charge's spin was chosen at a k-point that splits degenerate levels, and in PBEsol unless another came close there, so a higher one may be the true one. Only the nearest neighbours are listed, so longer bonds may be left out.", "The remaining notes are on the crystal's structure and ground state.", "The gap in r²SCAN is typically 20 to 30% too narrow, by our tests."], "caution": "Some of these results are doubtful; see the notes after them.", "structure": {"cell": {"a": 5.204, "c": 8.895}, "sites": [["Ba", "2b", 0, 0, 0.25], ["Al", "4f", "1/3", "2/3", 0.0541], ["O", "2c", "1/3", "2/3", 0.25], ["O", "6g", 0.6464, 0, 0]], "relaxed_in": "r²SCAN", "starting_structure": "a calculated one from the Materials Project"}, "values": {"stable_charges": null, "transition_levels": null, "formation_energy_with_fermi_level_at_valence_band_top_eV": null, "formation_energy_with_fermi_level_in_mid_gap_eV": null}, "ground_state": {"method": "r²SCAN", "program": "our DFT code", "energy_above_hull_meV_per_atom": 0, "magnetic_order": "none"}, "notes_on_the_results": {"notes": ["The band edges are HSE06's, by our DFT code, 5.6 eV apart. Aligned by the mean electrostatic potential, HSE06's valence-band top lies 0.80 eV below r²SCAN's, and its conduction-band bottom 0.28 eV above r²SCAN's, whose gap is 4.52 eV with the supercell's settings. Unless it is said below, a deep level stays put while those edges move, so its depth changes by that edge's shift.", "The defect's levels aren't settled, since at a charge of +3, +1 and −3 the whole cell rearranged. Started from the same rearrangement, the perfect supercell falls by 0.11 eV in PBEsol, so at the search's rough settings the crystal itself isn't stable.", "The study goes on without counting those runs of the defect, so none of the numbers below is settled. That leaves no calculated state at a charge of −3, though one there may be stable. It may lie far lower, so any formation energy below may be far too high, and any charge beyond those that were calculated is a guess. Started from the distortion around one of the defect's states, the perfect supercell falls by 0.11 eV in PBEsol, and each state's energy may hold a gain of that kind. As the Fermi level rises through the gap, the defect's charge goes from +3 to +2, then +1, then 0, then −1, then −2. (+3/+2) lies 0.39 eV above the valence-band top and 5.21 eV below the conduction-band bottom. (+2/+1) lies 1.25 eV above the valence-band top and 4.35 eV below the conduction-band bottom. (+1/0) lies 1.44 eV above the valence-band top and 4.17 eV below the conduction-band bottom. (0/−1) lies 1.75 eV above the valence-band top and 3.86 eV below the conduction-band bottom. (−1/−2) lies 2.91 eV above the valence-band top and 2.69 eV below the conduction-band bottom.", "At a charge of −2, with one unpaired electron and 87% of the atoms' spin on two O, one O atom nearby moves 1.4 Å, and then has 1 Al at 1.77 Å and 1 Ba at 2.59 Å, while one other O atom moves 0.8 Å away from the site. At a charge of −1, one O atom nearby moves 1.5 Å, and then has 1 O at 1.49 Å, while 3 other O atoms move 0.8 to 0.9 Å. At a charge of 0, with one unpaired electron and 70% of the atoms' spin on one O, one O atom nearby moves 1.5 Å, and then has 1 O at 1.48 Å, while one other O atom moves 0.8 Å. At a charge of +1, one O atom nearby moves 1.7 Å, and then has 1 O at 1.51 Å, while one other O atom moves 1.4 Å, and 4 atoms have between them formed 2 O–O bonds of 1.51 Å. At a charge of +2, with one unpaired electron and 69% of the atoms' spin on one O, one O atom nearby moves 2.5 Å, into the empty site, and then has 2 O at 1.42 to 1.48 Å.", "Formation energy, not settled: 4.50 eV with the Fermi level in mid-gap (2.47 eV at the valence-band top and −1.00 eV at the conduction-band bottom), under the conditions of growth that favour the defect most, with a chemical potential, counted from the element at 0 K, of −7.05 eV for Al, in equilibrium with O₂ gas at 1000 K and 1 bar and solid Ba₃Al₄O₉ (structure by analogy). Under the conditions that favour it least, it costs 6.96 eV more. Where the energy is below zero, the defect would form until it had moved the Fermi level.", "At a charge of −2 the defect can capture a hole from the valence-band top, which frees 2.91 eV. Its luminescence isn't settled, since its levels aren't, so these numbers are only for information. The atoms then move, by 9.7 amu^½ Å in mass-weighted distance, and give 2.23 eV to phonons, so the emission peaks at 0.68 eV. Of that relaxation, 0.52 eV is the correction for the cell's size, mostly for the ions' polarisation beyond it. The motion and its forces are only those within the cell. By the forces that set off that motion, the phonons' mean energy is 21 meV, and so the Huang–Rhys factor is 106. That makes the band 0.51 eV wide at half its height in the cold, and 0.82 eV at 300 K. The two states' parabolas cross 0.05 eV up, which is the classical barrier to capture without light. Any error in HSE06's gap passes into these energies.", "At a charge of +3, +1, −1, −2 and −3 at least one starting structure didn't settle, or rearranged the whole cell, and is left out. It didn't settle on every site, so a lower one may have been missed. At a charge of −1 or above, the vacancy's holes can bond the anions around it in many ways. So further starting structures brought those anions together, or moved one towards the empty site. The most promising new structures, if any, were also relaxed in r²SCAN, and count where it finds them clearly lower. A still lower one isn't ruled out. The spin isn't settled, since with two unpaired electrons the charge of +1 lies only about 0.04 eV higher than with none.", "These further numbers aren't settled. States at a charge of +3, +1 and −3 aren't counted, since the whole cell rearranged. If they are counted, then by r²SCAN's own states, at +3, +2, +1, 0, −1, −2 and −3, (+3/+1) lies 0.85 eV above the valence-band top, (+1/−1) lies 2.04 eV above the valence-band top and (−1/−3) lies 2.57 eV above the valence-band top. A rearranged cell's energy may include the 0.11 eV that the perfect supercell gains too. The formation energy in mid-gap is then 4.03 eV, under the conditions of growth that favour the defect most.", "Another form of this crystal is 4 meV per atom lower, so this one may be unstable to a distortion that this supercell can't hold.", "The remaining notes are on the crystal's structure and ground state.", "The crystal's relaxation began in space group C2 with 14 atoms in the primitive cell, and ended within 0.03 Å of the higher symmetry of space group P6_322."], "on_the_method": {"known_error": "This sort of defect wasn't checked systematically, but donors' levels deeper than 0.1 eV were 0.4 eV from measured ones on average, and anion vacancies' 0.6 eV; formation energies were 0.5 eV off for Schottky and Frenkel pairs, nearly all in halides, and a like calculation of neutral oxygen vacancies was 0.8 eV off."}}, "run_times": {"this_property": ["Our DFT code, r²SCAN single point, 2 runs (14 atoms): 10 s (50 k-points) and 25 s (180 k-points) on 4 vCPUs (AMD EPYC).", "Our DFT code, HSE06 single point with band energies (14 atoms, 24 k-points, bands at 4 k-points): 44 s on 16 vCPUs (AMD EPYC).", "Our DFT code, r²SCAN single point with band energies (14 atoms, 108 k-points, bands at 4 k-points): 19 s on 4 vCPUs (AMD EPYC).", "Our DFT code, r²SCAN DFPT Γ-point phonons, permittivity and Born charges with their ground state (14 atoms, 50 k-points, further k-points of its own for the field's response): 41 s on 16 vCPUs (AMD EPYC).", "pydefect, finite-size charge corrections, 68 runs: 2 to 4 s each on 4 vCPUs, summing to 2.7 min.", "Its runs, timed or not, include those on the perfect crystal, and any on an element, but not those behind its hull of competing phases."]}}